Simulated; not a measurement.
{"formula": "Sr8Al", "space_group": "I4/mmm", "property": "relaxed structure and formation energy", "method": {"name": "r²SCAN", "program": "dft", "known_error": "On alloys and other crystals with few anions or none in our tests, it missed measured formation enthalpies by 0.05 eV per atom and volumes by 1.5% on average. Its competing phases and elements may have used any of our builds. Put on one zero, their energies agreed within 0.13 meV per atom in nine of ten, but about one magnetic run in fifty ended in another state."}, "notes": ["DFT took every step of the relaxation. No distortion of lower symmetry was looked for, except any that an order of spins or orbitals brings, so the crystal may be unstable against one.", "The hull is built from a list of measured and predicted phases of these elements, in the same method. Most of those were relaxed by a learned potential and then loosely by DFT, which in a few left the potential's cell as it was.", "The states at the Fermi level are averaged over about 0.1 eV.", "A label such as Sr1 counts that element's sites, in the structure's order.", "The formation energy is relative to fcc Sr (ferromagnetic in r²SCAN, unlike the real metal; the moments lower that metal by about 8 meV per Sr atom) and fcc Al.", "Our list of phases has no other structure of this formula, so none was compared."], "structure": {"cell": {"a": 12.311, "c": 5.698}, "sites": [["Sr", "8h", 0.3475, 0.3475, 0], ["Sr", "8i", 0.32, 0, 0], ["Al", "2a", 0, 0, 0]], "relaxed_in": "r²SCAN", "before_relaxation": {"source": "a calculated one from the Alexandria database", "space_group": "I4/mmm", "cell": {"a": 12.195, "c": 5.707}, "sites": [["Sr", "8h", 0.3459, 0.3459, 0], ["Sr", "8i", 0.32, 0, 0], ["Al", "2a", 0, 0, 0]]}}, "values": {"formation_energy_eV_per_atom": 0.046, "energy_above_hull_meV_per_atom": 105, "cohesive_energy_eV_per_atom": 1.95, "band_gap_eV": 0.0, "states_at_fermi_level_per_eV_per_atom": 0.8, "unenhanced_sommerfeld_coefficient_mJ_per_K2_per_mol_of_atoms": 1.89, "density_g_per_cm3": 2.8, "volume_Å3_per_atom": 47.98, "magnetic_order": "none", "dimensions_of_bonding": 3, "is_polar": false, "nearest_neighbours_Å": {"Sr–Sr": 3.76, "Sr–Al": 3.89}, "neighbours": {"Sr1": "10 Sr at 3.76 to 4.43 Å and 2 Al at 3.89 Å [cuboctahedron]", "Sr2": "1 Al at 3.94 Å and 11 Sr at 3.99 to 4.43 Å [cuboctahedron]", "Al": "12 Sr (8 at 3.89 and 4 at 3.94 Å) [cuboctahedron]"}, "lowest_mixture_of_other_formulas": [{"formula": "Sr", "share_of_atoms": 0.762}, {"formula": "Sr8Al7", "space_group": "P2_13", "share_of_atoms": 0.238, "formation_energy_eV_per_atom": -0.244, "structure_is_from": "the Materials Project"}], "energy_above_that_mixture_meV_per_atom": 105, "lower_form_from_a_second_start": {"space_group": "I4/mmm", "cell": {"a": 14.137, "c": 4.472}, "sites": [["Sr", "8h", 0.3572, 0.3572, 0], ["Sr", "8i", 0.3349, 0, 0], ["Al", "2a", 0, 0, 0]]}}, "notes_on_the_results": {"notes": ["Started from a learned potential's guess instead, DFT relaxes the crystal into another form, with space group I4/mmm and 49.65 Å³ per atom, which is 25 meV per atom lower, and which the energy above the hull doesn't count. That form is antiferromagnetic, with moments of up to 0.08 μB within atomic spheres.", "Neighbours in that form: Sr1 has 2 Al at 3.63 Å (76° apart) and 8 Sr (2 at 4.04, 4 at 4.06 and 2 at 4.47 Å). Sr2 has 10 Sr (4 at 3.99, 4 at 4.06 and 2 at 4.47 Å). Al has 8 Sr at 3.63 Å [cube].", "The other values and the later notes are of the crystal, and not of that form.", "No lower state came from starting with parallel or opposed spins."]}, "run_times": {"relaxation_and_ground_state": ["The learned potential PET-MAD, first guess at the structure, which DFT may not use (9 atoms): 11 s on 4 vCPUs (AMD EPYC).", "r²SCAN single point, 16 runs (9 atoms): from 5 s (81 k-points, light settings) to 51 s (81 k-points, spin-polarised, light settings) on 4 vCPUs, summing to 6.9 min.", "r²SCAN single point, 6 runs (18 atoms, spin-polarised, light settings): from 10 s to 89 s (both of those: 48 k-points) on 16 vCPUs, summing to 3.5 min.", "r²SCAN relaxation, 4 runs (9 atoms): from 11 s (45 k-points, 5 steps) to 37 s (81 k-points, 6 steps) on 4 vCPUs, summing to 90 s.", "r²SCAN relaxation, 4 runs (9 atoms): from 10 s (192 k-points, 2 steps) to 61 s (192 k-points, spin-polarised, 5 steps) on 16 vCPUs (Intel Xeon), summing to 2.2 min.", "r²SCAN single point with band energies (9 atoms, 160 k-points, bands at 82 k-points): 25 s on 16 vCPUs (Intel Xeon).", "Together these used 2.2 vCPU-hours."]}}